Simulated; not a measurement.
{"formula": "Ca2Pd6SiP", "space_group": "Pmmn", "property": "plasma frequency and Fermi velocity", "method": {"name": "r²SCAN", "program": "The DFT code and BoltzTraP2 26.3.1", "known_error": "In our tests on 28 metals, its plasma frequencies missed the measured ones by 13% in the median and were mostly too high, most of all in the magnets Fe and FeSn, at 1.7 and 2.6 times the measured."}, "notes": ["BoltzTraP2 interpolated the bands from 1728 irreducible k-points. The sums over the Fermi surface are at 300 K, without spin–orbit coupling. The plasma frequency is Drude's, unscreened. All electrons are taken to have one mean free path λ, which isn't calculated. Correlations that make electrons heavier are left out."], "values": {"plasma_frequency_eV": 3.07, "rms_fermi_velocity_1e5_m_per_s": 4.3, "resistivity_times_mean_free_path_1e-16_ohm_m2": 23.6, "lowest_plasma_frequency_eV": 2.62, "highest_plasma_frequency_eV": 3.6, "resistivity_times_mean_free_path_along_best_axis_1e-16_ohm_m2": 17.9, "resistivity_times_mean_free_path_along_worst_axis_1e-16_ohm_m2": 32.0}, "structure": {"origin_choice": 2, "cell": {"a": 5.615, "b": 8.675, "c": 7.661}, "sites": [["Ca", "4e", 0.25, 0.5132, 0.2279], ["Pd", "4e", 0.25, 0.0002, 0.6302], ["Pd", "4f", 0.006, 0.25, 0.499], ["Pd", "4f", 0.0074, 0.25, 0.0192], ["Si", "2a", 0.25, 0.25, 0.7637], ["P", "2b", 0.25, 0.75, 0.7463]], "relaxed_in": "r²SCAN", "starting_structure": "a calculated one from the Alexandria database"}, "ground_state": {"method": "r²SCAN", "program": "dft", "energy_above_hull_meV_per_atom": 96, "magnetic_order": "none"}, "notes_on_the_results": {"notes": ["The plasma frequency is 3.60 eV along c, 2.92 along b and 2.62 along a, with a root mean square of 3.07. On their own k-mesh, these sums have 0.36 states per eV and atom at the Fermi level.", "The resistivity times λ is 17.9 × 10⁻¹⁶ Ω m² along c, 25.0 along b and 32.0 along a, with a harmonic mean of 23.6."]}, "run_times": {"this_property": ["r²SCAN single point with band energies, 12 runs (20 atoms, 120 k-points): from 17 s (bands at 48 k-points) to 3.0 min (bands at 320 k-points) on 16 vCPUs, summing to 16 min.", "BoltzTraP2, band interpolation and Boltzmann transport, 5 runs (20 atoms, 8 bands): from 4 s (666 irreducible k-points) to 18 s (1,728 irreducible k-points) on 4 vCPUs (AMD EPYC), summing to 38 s.", "Together these used 4.3 vCPU-hours."]}}